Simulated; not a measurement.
{"formula": "K2B4O7", "space_group": "P-1", "property": "relaxed structure and ground state", "method": {"name": "r²SCANh", "program": "dft", "in_general": "The crystal is relaxed with density functional theory in a plane-wave PAW code, using r²SCANh, a hybrid of r²SCAN with a tenth of exact exchange, with spin. DFT starts from a learned potential's guess (PET-MAD or PET-OMat) where that lies near the starting structure, and from the starting structure too where the guess goes far. A few collinear magnetic orders are tried wherever a moment survives, and the relaxation keeps the starting symmetry unless such an order lowers it. All this is at 0 K, for perfectly ordered crystals, without zero-point energy, spin–orbit coupling, a Hubbard U or long-range dispersion forces. Here r²SCAN relaxes each crystal first and searches its magnetic orders. r²SCANh then relaxes it again on a coarser k-mesh, and its energy is corrected to the usual mesh by the change that r²SCAN shows between the two. That leaves an error of about 2 meV per atom in an insulator, and up to 20 in a metal. Where both functionals give a crystal no moments and a gap of over 0.15 eV, and r²SCAN shows that the coarser mesh displaces its structure, that is corrected in the same way."}, "structure": {"cell": {"a": 6.488, "b": 9.58, "c": 10.376, "alpha": 89.35, "beta": 77.35, "gamma": 78.81}, "sites": [["K", "2i", 0.1298, 0.125, 0.0413], ["K", "2i", 0.1627, 0.5221, 0.1269], ["K", "2i", 0.2471, 1.0033, 0.4055], ["K", "2i", 0.29, 0.6268, 0.5026], ["B", "2i", 0.0491, 0.1537, 0.7313], ["B", "2i", 0.1685, 0.3006, 0.5461], ["B", "2i", 0.3093, 0.9105, 0.7296], ["B", "2i", 0.3139, 0.3129, 0.7484], ["B", "2i", 0.3673, 0.8085, 0.1577], ["B", "2i", 0.3757, 0.5556, 0.8126], ["B", "2i", 0.3843, 0.2985, 0.3148], ["B", "2i", 0.4435, 0.7775, 0.9059], ["O", "2i", 0.0126, 0.2292, 0.6093], ["O", "2i", 0.1525, 0.8692, 0.1824], ["O", "2i", 0.1552, 0.2312, 0.8044], ["O", "2i", 0.1755, 0.0114, 0.6772], ["O", "2i", 0.1811, 0.3208, 0.4135], ["O", "2i", 0.269, 0.4455, 0.831], ["O", "2i", 0.3006, 0.9019, 0.8619], ["O", "2i", 0.3004, 0.3516, 0.6105], ["O", "2i", 0.3291, 0.6551, 0.9138], ["O", "2i", 0.3519, 0.2553, 0.19], ["O", "2i", 0.4556, 0.815, 0.6397], ["O", "2i", 0.4605, 0.763, 0.2609], ["O", "2i", 0.473, 0.4323, 0.3005], ["O", "2i", 0.4883, 0.8029, 0.0326]], "relaxed_in": "r²SCANh", "starting_structure": "a measured one from the Crystallography Open Database", "before_relaxation": {"space_group": "P-1", "cell": {"a": 6.484, "b": 9.604, "c": 10.413, "alpha": 89.28, "beta": 77.25, "gamma": 78.75}, "sites": [["K", "2i", 0.1306, 0.1249, 0.0414], ["K", "2i", 0.1639, 0.52, 0.1255], ["K", "2i", 0.2508, 0.9988, 0.4071], ["K", "2i", 0.2876, 0.6257, 0.5026], ["B", "2i", 0.0498, 0.1547, 0.7321], ["B", "2i", 0.1685, 0.3, 0.5461], ["B", "2i", 0.3088, 0.9112, 0.7296], ["B", "2i", 0.3134, 0.3137, 0.7492], ["B", "2i", 0.3668, 0.8075, 0.1562], ["B", "2i", 0.3747, 0.5566, 0.8119], ["B", "2i", 0.3839, 0.2978, 0.3157], ["B", "2i", 0.4431, 0.7772, 0.9055], ["O", "2i", 0.0119, 0.23, 0.6102], ["O", "2i", 0.1519, 0.8687, 0.181], ["O", "2i", 0.1553, 0.2313, 0.8057], ["O", "2i", 0.1762, 0.0121, 0.6775], ["O", "2i", 0.1803, 0.3206, 0.4147], ["O", "2i", 0.2669, 0.4467, 0.8306], ["O", "2i", 0.2982, 0.9015, 0.8621], ["O", "2i", 0.3034, 0.3501, 0.6101], ["O", "2i", 0.329, 0.6545, 0.9134], ["O", "2i", 0.351, 0.2554, 0.1907], ["O", "2i", 0.4554, 0.8167, 0.639], ["O", "2i", 0.4593, 0.7619, 0.2593], ["O", "2i", 0.4749, 0.431, 0.3019], ["O", "2i", 0.4884, 0.8023, 0.0314]]}}, "values": {"volume_Å3_per_atom": 11.86, "density_g_per_cm3": 2.51, "formation_energy_eV_per_atom": -2.587, "band_gap_eV": 6.38, "least_direct_gap_eV": 6.43, "magnetic_order": "none"}, "measured": ["Measured at an unlisted temperature: a = 6.484 Å, b = 9.604 Å, c = 10.413 Å, α = 89.28°, β = 77.25° and γ = 78.75° (Krogh-Moe, Acta Crystallographica B 28, 3089, 1972; COD 2107366). The relaxed volume is 0.5% smaller. In the measured cell, the relaxed fractional coordinates put every atom within 0.05 Å of its measured place."], "notes_on_the_results": {"notes": ["Relaxed K₂B₄O₇: space group P-1, 52 atoms in the primitive cell, 11.86 Å³ per atom, 2.51 g/cm³", "Neighbours: K1 has 8 O (6 at 2.63 to 2.84 and 2 at 3.24 to 3.25 Å) [2 more O at 3.47 to 3.54 Å]. K2 has 8 O at 2.67 to 3.37 Å [2 more O at 3.49 to 3.54 Å]. K3 has 10 O at 2.72 to 3.37 Å and 1 K at 3.38 Å [1 more O at 3.63 Å]. K4 has 8 O at 2.65 to 2.93 Å [1 more O at 3.33 Å]. B1, B4, B7 and B8 have 4 O at 1.43 to 1.50 Å. B2, B3, B5 and B6 have 3 O at 1.36 to 1.38 Å. O1 and O9 have 2 B at 1.37 to 1.50 Å (117 to 121° apart) and 3 K (1 at 2.65 to 2.67 and 2 at 2.98 to 3.34 Å). O2 and O11 have 2 B at 1.37 to 1.50 Å (120 to 138° apart) and 3 K (2 at 2.80 to 2.89 and 1 at 3.25 to 3.37 Å). O3, O4, O5, O7, O8 and O12 have 2 B at 1.36 to 1.49 Å (117 to 131° apart) and 2 K at 2.63 to 3.07 Å. O6 has 2 B at 1.36 and 1.48 Å (128° apart) and 2 K at 2.69 and 3.06 Å. O10 has 2 B at 1.43 and 1.45 Å (110° apart) and 3 K (1 at 2.75, 1 at 2.78 and 1 at 3.34 Å). O13 has 2 B at 1.37 and 1.50 Å (117° apart) and 3 K (1 at 2.72, 1 at 2.81 and 1 at 2.99 Å). O14 has 2 B at 1.36 and 1.44 Å (132° apart) and 1 K at 2.65 Å. The shortest K–B distance is 3.06 Å and K–K 3.27 Å.", "Formation energy: −2.587 eV per atom, from bcc K (space group Im-3m), α-rhombohedral B (space group R-3m) and O₂ molecules.", "Magnetism: no moments.", "r²SCAN had relaxed the crystal to 11.94 Å³ per atom.", "Band gap (r²SCANh): 6.38 eV, indirect, from a point near k = (0.46, 0.37, 0.25) to Γ. The least direct gap is 6.43 eV, at Γ. On this structure r²SCAN's gap is 5.52 eV, and its least direct gap is 5.56 eV. Here k is in the reciprocal axes of the conventional cell."]}, "run_times": {"this_calculation": ["The learned potential PET-MAD, first guess at the structure, which DFT may not use (52 atoms): 28 s on 4 vCPUs (Intel Xeon).", "r²SCAN single point, 3 runs (52 atoms): from 15 s (18 k-points, spin-polarised) to 63 s (72 k-points) on 16 vCPUs, summing to 1.9 min.", "r²SCAN single point (52 atoms, 6 k-points): 9 s on 4 vCPUs (AMD EPYC).", "r²SCAN relaxation (52 atoms, 18 k-points, 5 steps): 20 s on 16 vCPUs (Intel Xeon).", "r²SCANh relaxation (52 atoms, 6 k-points, 5 steps): 64 s on 16 vCPUs (Intel Xeon).", "r²SCAN single point with band energies, 2 runs (52 atoms, 18 k-points): 22 s (bands at 22 k-points) and 42 s (bands at 74 k-points) on 16 vCPUs.", "r²SCANh single point with band energies (52 atoms, 12 k-points, bands at 1 k-point): 45 s on 32 vCPUs (AMD EPYC).", "Together these used 97 vCPU-minutes."]}}